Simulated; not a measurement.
{"what": "The passage of one Ag atom through monolayer 1H-WS₂ with a vacancy of one W and three of its S neighbours (cut from the upper face).", "series": ["Metals through monolayer 1H-WS₂ with a vacancy of one W and three of its S neighbours (cut from the upper face) (the metal changes)", "Ag through openings in monolayer 1H-WS₂ (the opening changes)"], "method": "Plane-wave PAW DFT in our DFT code, with a smooth cutoff about 420 eV, Gaussian smearing of 0.01 eV, a dipole correction and a search for lower electronic states at each minimum and top. Structures, and every value that names no other method, are from r²SCAN+rVV10 on Γ alone, at its own lattice constant. The values of HSE06+rVV10, rev-vdW-DF2, RPBE are single points at those structures, and not their own minima or saddles. HSE06's rVV10 has our DFT code's own fitted damping. RPBE has no dispersion. Each value under energies includes the change that r²SCAN+rVV10 gave on a Γ-centred 3×3 k-mesh. The periodic cell is neutral, with one guest, and the sheet free-standing, with no substrate, metal film or field. Energies are static, with no zero-point or thermal terms, and with collinear spin and no spin–orbit coupling.", "search": "The learned potential PET-MAD-S 1.6 proposed the structures: it dropped the atom on up to ten spots of each face (or of one, where they're alike) and put it at 16 random places in the sheet, all within 2.4 Å of the defect's middle, and relaxed 9 ways through, of which 1 had its minima relaxed in DFT. The minima and tops given here were then relaxed in r²SCAN+rVV10, with every atom free and the cell fixed, the tops by a climbing elastic band. The atom was also dropped into the widest channel in r²SCAN+rVV10 itself. The path is the lowest over all those hops, which may be joined through copies by symmetry. Hops that looked far lower than the highest weren't climbed. No path was tried on which the atom stays behind in place of one of the sheet's, so a lower route may exist. The landings and the path were chosen on the coarser k-mesh. In choosing the deepest minimum, one more within 0.15 eV of the lowest was also compared on the finer one.", "lab_check": "The barriers are unchecked, as we found no measured one for a metal's passage through a known opening. Against related measurements, mostly on supported sheets or bulk crystals, r²SCAN+rVV10 missed two of our marks. Taking a top under the free atom's energy plus 0.3 eV as passable, it gave 4 of 5 reported outcomes (3 of them inferred with DFT's help), but not the only one that was blocked, Au at bilayer silica. For K on graphene it gave a binding 46% (0.46 eV) stronger, and a height just over 7% lower, than those on graphite, against marks of 25% and 7%. It met our marks on 6 bond lengths in graphene's holes (1.2% off on average; 4 are EXAFS fits of N-doped carbon powders) and on adatoms' sites and magnetism (5 of 6 right, but not Co's site).", "known_errors": "The search can miss a lower path or minimum. A second one, with other random starts and twice the effort, moved 5 of 58 random cases' barriers by over 0.1 eV: one down by 0.4 eV (53%), and four up by 8 to 14%. Another learned potential led DFT to a barrier over 0.1 eV lower in 2 of 27 (by 4 to 5%), and to such a deeper minimum in 1 of 28 (by 7% of its binding). Cells about twice as large moved 10 barriers by 0.05 eV on average (1.5% of their mean, but 45% of the smallest), and their binding energies by up to 7%, though the cases that depend most on the k-mesh weren't among them. In 4 cases VASP, on the same structures, differed by up to 0.02 eV in the barrier (at most 8%) and up to 0.13 eV in the binding energy (29% of that one).", "definitions": "A minimum counts if the guest has pulled none of the sheet's atoms from its place and lies within 3.2 Å of the defect's axis, or else only where no other was found. A landing is the lowest such one that an atom dropped from that side relaxed into, which can lie within the sheet, or at which the proposed paths stopped at over 2.1 Å from the middle on that side, if the way from there has the same top. A barrier is the path's top over that landing, so it leaves out the energy to get away again afterwards. The binding energy is the free atom's and the empty sheet's, less that of the deepest minimum that counts, which needn't lie on the path. A height is over the sheet's middle plane, as that lies about the atom. The solid metal is fcc Ag.", "empty_sheet": {"cell": "W26S51", "unstrained_lattice_constant_A": 3.17, "faces_are_alike": false, "widest_straight_channel_radius_to_the_nuclei_A": 1.7, "cell_moment_muB": {"r²SCAN+rVV10": 0.0, "HSE06+rVV10": 0.0, "rev-vdW-DF2": 0.0, "RPBE": 0.0}, "highest_filled_and_lowest_empty_level_from_the_upper_vacuum_eV": {"r²SCAN+rVV10": [-5.67, -4.69], "HSE06+rVV10": [-5.92, -4.55]}, "about": "This is the lowest form that was found from starts near the plain cut. One whose atoms have hopped to other sites could be lower.", "largest_move_as_the_opening_relaxed_A": 2.45, "rebuilt": "Its lowest form that was found, which is used here, has moved one S from a height of -1.6 to 0.8 Å."}, "free_atom_moment_muB": {"r²SCAN+rVV10": 1.0, "HSE06+rVV10": 1.0, "rev-vdW-DF2": 1.0, "RPBE": 1.0}, "outcome": "In r²SCAN+rVV10 the opening holds the atom 1.9 eV more tightly than the perfect sheet does, so getting away costs more than passing.", "energies": {"barrier_from_above_eV": {"r²SCAN+rVV10": 0.43, "HSE06+rVV10": 0.49, "rev-vdW-DF2": 0.44, "RPBE": 0.5}, "barrier_from_below_eV": {"r²SCAN+rVV10": 0.4, "HSE06+rVV10": 0.43, "rev-vdW-DF2": 0.4, "RPBE": 0.46}, "binding_energy_eV": {"r²SCAN+rVV10": 2.58, "HSE06+rVV10": 2.48, "rev-vdW-DF2": 2.26, "RPBE": 1.49}, "top_over_the_free_atom_eV": {"r²SCAN+rVV10": -2.16, "HSE06+rVV10": -1.99, "rev-vdW-DF2": -1.82, "RPBE": -0.98}, "deepest_minimum_over_the_solid_metal_eV": {"r²SCAN+rVV10": 0.58}, "top_over_the_solid_metal_eV": {"r²SCAN+rVV10": 1.01}, "deepest_minimum_over_an_adatom_on_the_perfect_sheet_eV": {"r²SCAN+rVV10": -1.88, "HSE06+rVV10": -1.91, "rev-vdW-DF2": -1.69, "RPBE": -1.45}, "top_over_an_adatom_on_the_perfect_sheet_eV": {"r²SCAN+rVV10": -1.45, "HSE06+rVV10": -1.43, "rev-vdW-DF2": -1.25, "RPBE": -0.95}}, "agreement": {"barrier_from_above": "The 4 functionals span 0.07 eV (16% of r²SCAN+rVV10's value), and agree on the sign.", "binding_energy": "The 4 functionals span 1.09 eV (42% of r²SCAN+rVV10's value), and agree on the sign.", "top_over_the_free_atom": "The 4 functionals span 1.18 eV (55% of r²SCAN+rVV10's value), and agree on the sign."}, "rates": {"about": "log₁₀ of the passages a second of an atom at the upper landing, by Arrhenius's law with an assumed, and not calculated, attempt frequency of 10¹³ per second. It leaves out getting away on the far side, and the atom's leaving by easier ways.", "at_100_C": {"r²SCAN+rVV10": 7.2, "HSE06+rVV10": 6.4, "rev-vdW-DF2": 7.1, "RPBE": 6.2, "spread_in_decades": 0.9}, "at_400_C": {"r²SCAN+rVV10": 9.8, "HSE06+rVV10": 9.3, "rev-vdW-DF2": 9.7, "RPBE": 9.3, "spread_in_decades": 0.5}}, "landing_from_above": {"height_A": 1.65, "nearest_neighbours_A": {"S": [2.54], "W": [2.74, 2.81]}, "guest_hirshfeld_moment_muB": 0.02, "guest_bader_charge_e": 0.2, "largest_move_of_a_sheet_atom_A": 0.4, "cell_moment_muB": {"r²SCAN+rVV10": 1.0, "HSE06+rVV10": 1.0, "rev-vdW-DF2": 1.0, "RPBE": 1.0}, "highest_filled_and_lowest_empty_level_from_the_upper_vacuum_eV": {"r²SCAN+rVV10": [-5.27, -4.92], "HSE06+rVV10": [-5.54, -4.8]}}, "landing_from_below": {"height_A": -2.13, "nearest_neighbours_A": {"S": [2.67, 2.67], "W": [2.78, 2.78]}, "guest_hirshfeld_moment_muB": 0.02, "guest_bader_charge_e": 0.22, "largest_move_of_a_sheet_atom_A": 0.44, "cell_moment_muB": {"r²SCAN+rVV10": 1.0, "HSE06+rVV10": 1.0, "rev-vdW-DF2": 1.0, "RPBE": 1.0}, "highest_filled_and_lowest_empty_level_from_the_upper_vacuum_eV": {"r²SCAN+rVV10": [-5.43, -5.14], "HSE06+rVV10": [-5.69, -5.02]}}, "top_of_the_path": {"height_A": -1.25, "nearest_neighbours_A": {"S": [2.44, 2.44, 2.59], "W": [2.75, 2.75]}, "guest_hirshfeld_moment_muB": 0.05, "guest_bader_charge_e": 0.21, "largest_move_of_a_sheet_atom_A": 0.61, "cell_moment_muB": {"r²SCAN+rVV10": 1.0, "HSE06+rVV10": 1.0, "rev-vdW-DF2": 1.0, "RPBE": 1.0}, "highest_filled_and_lowest_empty_level_from_the_upper_vacuum_eV": {"r²SCAN+rVV10": [-5.51, -5.19], "HSE06+rVV10": [-5.77, -5.08]}, "energy_of_bending_the_sheet_alone_eV": 1.02}, "path": {"about": "From above to below, in r²SCAN+rVV10, without the finer mesh. Energies count from the landing from above, and the images' include the smearing's entropy.", "steps": [{"minimum_eV": 0.0, "height_A": 1.65, "nearest_neighbours_A": {"S": [2.54], "W": [2.74, 2.81]}}, {"hop": "climbed", "top_eV": 0.32, "images_height_A": [1.65, 1.24, 0.65, 0.13, -0.27], "images_eV": [0.0, 0.13, 0.32, 0.19, 0.06], "images_cell_moment_muB": [1.0, 1.0, 1.0, 1.0, 1.0]}, {"minimum_eV": 0.06, "height_A": -0.27, "nearest_neighbours_A": {"S": [2.36, 2.4, 2.41], "W": [3.03, 3.04, 3.2, 3.21]}}, {"hop": "climbed", "top_eV": 0.41, "images_height_A": [-0.27, -0.72, -1.25, -1.76, -2.13], "images_eV": [0.06, 0.22, 0.41, 0.21, 0.03], "images_cell_moment_muB": [1.0, 1.0, 1.0, 1.0, 1.0]}, {"minimum_eV": 0.03, "height_A": -2.13, "nearest_neighbours_A": {"S": [2.67, 2.67], "W": [2.78, 2.78]}}], "crosses_this_far_from_the_axis_A": 0.4}, "structures": {"about": "Cartesian positions in Å, from r²SCAN+rVV10, of the guest and of 24 of the sheet's atoms about its way.", "cell": [[14.265, 8.236, 0.0], [-14.265, 8.236, 0.0], [0.0, 0.0, 17.0]], "empty": ["W 4.72 -2.72 0.00", "W 3.17 0.02 -0.01", "S 4.71 -0.87 1.56", "S 4.72 -0.92 -1.58", "S -2.96 1.71 1.44", "S -3.17 1.83 -1.69", "S 1.16 -0.67 0.84", "W -1.57 2.78 -0.19", "S 0.06 1.61 -1.25", "W 1.62 2.80 -0.10", "S 3.09 1.85 1.53", "S 3.17 1.78 -1.62", "S 1.56 4.56 1.51", "S 1.63 4.58 -1.64", "W -1.62 -2.80 -0.10", "S -0.05 -3.60 1.53", "S 0.05 -3.64 -1.62", "W 1.57 -2.75 -0.01", "S 3.10 -3.64 1.56", "S 3.16 -3.63 -1.58", "S -3.17 -3.63 1.51", "S -3.15 -3.70 -1.64", "W -3.19 -0.04 -0.19", "S -1.36 -0.86 -1.25"], "landing_from_above": ["Ag -0.11 1.35 1.63", "W 4.73 -2.74 0.01", "W 3.19 -0.05 0.02", "S 4.74 -0.89 1.57", "S 4.72 -0.95 -1.58", "S -2.98 1.72 1.45", "S -3.16 1.82 -1.68", "S 1.27 -0.71 1.08", "W -1.56 2.79 -0.20", "S 0.04 1.81 -1.59", "W 1.54 2.79 -0.14", "S 3.06 1.84 1.50", "S 3.14 1.73 -1.61", "S 1.54 4.56 1.49", "S 1.61 4.61 -1.65", "W -1.60 -2.78 -0.06", "S -0.06 -3.61 1.56", "S 0.05 -3.61 -1.59", "W 1.58 -2.75 0.03", "S 3.12 -3.65 1.58", "S 3.15 -3.62 -1.56", "S -3.18 -3.63 1.53", "S -3.14 -3.68 -1.62", "W -3.18 -0.05 -0.16", "S -1.25 -0.79 -1.11"], "landing_from_below": ["Ag 1.22 -0.70 -1.89", "W 4.74 -2.74 0.00", "W 3.15 -0.02 -0.01", "S 4.72 -0.89 1.55", "S 4.73 -0.94 -1.57", "S -2.96 1.71 1.42", "S -3.17 1.83 -1.71", "S 1.32 -0.76 1.24", "W -1.56 2.77 -0.21", "S 0.09 1.65 -1.35", "W 1.59 2.83 -0.12", "S 3.06 1.85 1.52", "S 3.16 1.77 -1.61", "S 1.55 4.58 1.51", "S 1.63 4.61 -1.65", "W -1.65 -2.79 -0.12", "S -0.07 -3.57 1.51", "S 0.05 -3.62 -1.60", "W 1.59 -2.72 -0.01", "S 3.13 -3.64 1.55", "S 3.17 -3.63 -1.58", "S -3.19 -3.63 1.51", "S -3.18 -3.72 -1.65", "W -3.18 -0.03 -0.21", "S -1.39 -0.91 -1.36"], "top_of_the_path": ["Ag 0.74 -0.43 -1.10", "W 4.75 -2.74 0.05", "W 3.21 -0.06 0.06", "S 4.77 -0.90 1.62", "S 4.74 -0.96 -1.54", "S -2.91 1.68 1.38", "S -3.18 1.84 -1.72", "S 1.41 -0.82 1.37", "W -1.54 2.81 -0.24", "S 0.04 1.84 -1.66", "W 1.53 2.83 -0.19", "S 3.01 1.87 1.50", "S 3.16 1.72 -1.58", "S 1.52 4.55 1.48", "S 1.63 4.64 -1.67", "W -1.68 -2.74 -0.19", "S -0.11 -3.54 1.50", "S 0.09 -3.60 -1.58", "W 1.66 -2.75 0.06", "S 3.16 -3.68 1.62", "S 3.20 -3.62 -1.54", "S -3.18 -3.59 1.48", "S -3.20 -3.73 -1.68", "W -3.20 -0.07 -0.24", "S -1.58 -0.96 -1.66"]}, "run_times": ["relaxation with r²SCAN+rVV10 in our DFT code (3 atoms): 5 s on 8 vCPUs (AMD EPYC).", "starting structures, relaxed by the learned potential PET-MAD-S 1.6 (77 atoms): 60 s on 4 vCPUs (AMD EPYC).", "r²SCAN+rVV10 relaxations in our DFT code, with searches for lower electronic states, 32 runs (77 to 78 atoms): 67 to 453 s each on 16 vCPUs (AMD EPYC, Intel Xeon).", "a search for resting places and paths, by the learned potential PET-MAD-S 1.6 (78 atoms): 936 s on 8 vCPUs (AMD EPYC).", "r²SCAN+rVV10 climbing elastic band in our DFT code, with a search for lower electronic states at its top, 2 runs (78 atoms): 839 to 1,063 s each on 16 vCPUs (AMD EPYC).", "single points in our DFT code, with searches for lower electronic states, by r²SCAN+rVV10, rev-vdW-DF2, RPBE, 6 runs (1 to 78 atoms): 34 to 1,745 s each on 16 vCPUs (AMD EPYC, AMD EPYC 9755, Intel Xeon).", "HSE06+rVV10 single point in our DFT code, started from r²SCAN+rVV10's, with searches for lower electronic states, 5 runs (1 to 78 atoms): 17 to 62 s each on one H200.", "single points in our DFT code, with searches for lower electronic states, by r²SCAN+rVV10 (77 atoms): 283 s on 16 vCPUs (AMD EPYC).", "r²SCAN+rVV10 relaxation of the solid metal in our DFT code (1 atoms): 7 s on 8 vCPUs (AMD EPYC)."]}